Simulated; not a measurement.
{"formula": "CsRb2Tl3F6", "space_group": "C2/m", "property": "orbital make-up of the electronic states", "method": {"name": "r²SCAN, with Löwdin's projections of the states", "program": "our DFT code", "known_error": "In our tests on 61 crystals, our DFT code and VASP agreed within 0.05 eV on a centre and 1 point on a share nine times in ten, but another choice of orbitals often changes a share by 10 to 60% of itself, and typically moves a centre by 0.1 eV, or by 0.3 for an early metal's d and 0.7 for a metal's p."}, "notes": ["Our DFT code projects the states on free atoms' orbitals, made orthogonal by Löwdin's method, and our own script averages over energy, so counts and shares are approximate.", "A shell's centre is the mean energy of the middle 80% of its filled states, over all its element's atoms, and its marks are the means around their 10% and 90% points. Its count includes its share of the bonds, so a formally empty shell has one too.", "What a shell has below the lowest energy that is counted, as in the 2s bands of N, O and F, is left out, so its count can be short.", "Energies are from the valence-band top, and states are counted down to −12 eV, or −17 for Cs 5p, Rb 4p and Tl 6s. A shell may have gaps between its marks, so its centre is a mean and needn't be a level. Weight in a distant band can pull a mark far out, and the centre too.", "The shares of the highest filled and the lowest empty state are means over any states that are degenerate with them. Those within 0.3 eV can differ, since a flatter band nearby can outweigh that state.", "The rest of the states lies in shells that aren't named, such as most elements' outer s, or in no orbital, as between the atoms. Most metals' empty p shells aren't projected on, so their neighbours' counts and shares take in part of that weight.", "The empty d shell of Cs isn't projected on, so the other atoms' shares take in part of that weight.", "These states are calculated without spin–orbit coupling, which would split Cs 5p, Rb 4p and Tl 6p.", "The remaining notes are on the crystal's structure and ground state.", "Without spin–orbit coupling, the gap in r²SCAN of a halide of Tl or Pb is typically about 10% too narrow.", "With spin–orbit coupling a gap in r²SCAN is usually too narrow, so it needn't be nearer the real one than the gap without."], "structure": {"cell": {"a": 17.598, "b": 3.985, "c": 8.035, "beta": 103.01}, "sites": [["Cs", "2a", 0, 0, 0], ["Rb", "4i", 0.332, 0, 0.6539], ["Tl", "2c", 0, 0, 0.5], ["Tl", "4i", 0.3294, 0, 0.1661], ["F", "4i", 0.1701, 0, 0.6001], ["F", "4i", 0.1806, 0, 0.1083], ["F", "4i", 0.4913, 0, 0.7302]], "relaxed_in": "r²SCAN", "starting_structure": "a calculated one from the Alexandria database"}, "values": {"filled_shells": {"Cs 5p": {"electrons_per_atom": 5.9, "centre_eV": -6.53, "lower_mark_eV": -6.9, "upper_mark_eV": -5.5}, "Rb 4p": {"electrons_per_atom": 5.9, "centre_eV": -8.8, "lower_mark_eV": -9.1, "upper_mark_eV": -8.7}, "Tl 6s": {"electrons_per_atom": 1.8, "centre_eV": -2.63, "lower_mark_eV": -4.3, "upper_mark_eV": -0.2}, "Tl 6p": {"electrons_per_atom": 0.5, "centre_eV": -2.61, "lower_mark_eV": -5.9, "upper_mark_eV": -1.6}, "F 2p": {"electrons_per_atom": 5.7, "centre_eV": -2.02, "lower_mark_eV": -3.1, "upper_mark_eV": -1.0}}, "shares_within_0.3_eV_of_the_valence_band_top_percent": {"F 2p": 56, "Tl 6s": 41, "Tl 6p": 1, "the rest": 2}, "shares_within_0.3_eV_of_the_conduction_band_bottom_percent": {"Tl 6p": 75, "F 2p": 7, "Tl 6s": 1, "the rest": 17}, "shares_of_the_highest_filled_state_percent": {"F 2p": 58, "Tl 6s": 40, "Tl 6p": 1, "the rest": 2}, "shares_of_the_lowest_empty_state_percent": {"Tl 6p": 62, "the rest": 38}}, "ground_state": {"method": "r²SCAN", "program": "our DFT code", "energy_above_hull_meV_per_atom": 34, "magnetic_order": "none"}, "notes_on_the_results": {"notes": ["The highest energy at which Cs 5p holds most of the states is −6.05 eV, and the next band begins 1.50 eV above that. The highest energy at which Rb 4p holds most of the states is −8.55 eV, and the next band begins 1.45 eV above that."]}, "run_times": {"this_property": ["Our DFT code, r²SCAN single point with density of states (12 atoms, 196 k-points, 1,372-point k-mesh for the density of states): 69 s on 16 vCPUs (Intel Xeon)."]}}